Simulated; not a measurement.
{"formula": "CrV4Se8", "space_group": "F-43m", "property": "plasma frequency and Fermi velocity", "method": {"name": "r²SCAN", "program": "The DFT code and BoltzTraP2 26.3.1", "known_error": "In our tests on 28 metals, its plasma frequencies missed the measured ones by 13% in the median and were mostly too high, most of all in the magnets Fe and FeSn, at 1.7 and 2.6 times the measured."}, "notes": ["BoltzTraP2 interpolated the bands from 35 irreducible k-points. The sums over the Fermi surface are at 300 K, without spin–orbit coupling. The plasma frequency is Drude's, unscreened. All electrons are taken to have one mean free path λ, which isn't calculated. Correlations that make electrons heavier are left out.", "These are the figures of the magnetic order that is given, and can change much with that order.", "The remaining notes are on the crystal's structure and ground state.", "Without a U, r²SCAN can turn an insulating sulfide or selenide with moments into a metal, as r²SCAN did GaV₄S₈ in our tests, though most such metals had no gap in HSE06 either.", "r²SCAN can give a metal moments that are too large, or that the real one lacks, and can choose the wrong order."], "caution": "The crystal's structure or ground state is in some doubt; see the notes after the results.", "structure": {"cell": {"a": 10.324}, "sites": [["Cr", "4a", 0, 0, 0], ["V", "16e", 0.3898, 0.3898, 0.3898], ["Se", "16e", 0.1361, 0.1361, 0.1361], ["Se", "16e", 0.627, 0.627, 0.627]], "relaxed_in": "r²SCAN", "starting_structure": "a calculated one from the Alexandria database"}, "values": {"plasma_frequency_eV": 1.09, "rms_fermi_velocity_1e5_m_per_s": 1.15, "resistivity_times_mean_free_path_1e-16_ohm_m2": 52.2, "spin_polarisation_of_current_percent": 100}, "ground_state": {"method": "r²SCAN", "program": "dft", "energy_above_hull_meV_per_atom": 74, "magnetic_order": "ferromagnetic"}, "notes_on_the_results": {"notes": ["The mean plasma frequency is 1.09 eV for the majority spin and 0.00 eV for the minority spin, which add in squares. In these sums the two spins have 0.73 and 0.00 states per eV and atom. With one relaxation time, the current's spin polarisation is 100%, in favour of the majority spin.", "The remaining notes are on the crystal's structure and ground state.", "Another structure of this formula, one from our own calculations in space group C2/m, lies 61 meV per atom below the crystal.", "The Cr and V ions lie on a symmetry axis and, by a rough count from the net moment, may have their d level partly filled, and no run started from a Jahn–Teller distortion that alternates from ion to ion. So r²SCAN could have missed a gap that needs such a distortion, or an order of the orbitals or charges."]}, "run_times": {"this_property": ["r²SCAN single point with band energies, 3 runs (13 atoms, 7×7×7 k-mesh, spin-polarised): from 17 s (bands at 20 k-points) to 73 s (bands at 320 k-points) on 16 vCPUs (AMD EPYC), summing to 1.8 min.", "BoltzTraP2, band interpolation and Boltzmann transport, 2 runs (13 atoms, 6 bands): 4 s (20 irreducible k-points) and 4 s (35 irreducible k-points) on 4 vCPUs (AMD EPYC).", "Together these used 29 vCPU-minutes."]}}